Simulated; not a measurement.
{"formula": "SiC", "space_group": "P3m1", "property": "dielectric response", "method": {"name": "r²SCAN perturbation theory, at 0 K", "program": "dft", "known_error": "In our tests against measurements, in r²SCAN, electronic permittivities of main-group and closed-shell compounds were typically 4% too high (65 crystals), and static ones under 20 were 4% off (85, mostly measured at room temperature)."}, "notes": ["The indices and the reflectance, at normal incidence, hold well below the gap and above the vibrations, and the polarisability is by Clausius and Mossotti's relation. A single permittivity is a mean over directions, and the single index and the reflectance follow from the mean electronic permittivity. The principal indices are listed lowest first, and the birefringence is their spread.", "Tensors have x along a and y in the plane of a and b, and a Born tensor is that of the atom at its site's listed position, with a row for each direction of the field. An element's sites are numbered in the structure's order.", "The listed frequencies are harmonic, at Γ and transverse, with each degenerate set given once. Stability away from Γ wasn't calculated.", "The static permittivity is for a cell that keeps its shape, so it leaves out any part from a piezoelectric strain.", "The remaining notes are on the crystal's structure and ground state.", "The gap in r²SCAN is typically 20 to 30% too narrow, by our tests."], "caution": "Some of these results are doubtful; see the notes after them.", "structure": {"cell": {"a": 3.078, "c": 47.85}, "sites": [["Si", "1a", 0, 0, 0], ["Si", "1a", 0, 0, 0.1053], ["Si", "1a", 0, 0, 0.2106], ["Si", "1a", 0, 0, 0.3159], ["Si", "1a", 0, 0, 0.5264], ["Si", "1a", 0, 0, 0.6842], ["Si", "1a", 0, 0, 0.8947], ["Si", "1b", "1/3", "2/3", 0.0527], ["Si", "1b", "1/3", "2/3", 0.2632], ["Si", "1b", "1/3", "2/3", 0.4211], ["Si", "1b", "1/3", "2/3", 0.6316], ["Si", "1b", "1/3", "2/3", 0.7368], ["Si", "1b", "1/3", "2/3", 0.8421], ["Si", "1c", "2/3", "1/3", 0.1579], ["Si", "1c", "2/3", "1/3", 0.3684], ["Si", "1c", "2/3", "1/3", 0.4737], ["Si", "1c", "2/3", "1/3", 0.579], ["Si", "1c", "2/3", "1/3", 0.7895], ["Si", "1c", "2/3", "1/3", 0.9474], ["C", "1a", 0, 0, 0.0395], ["C", "1a", 0, 0, 0.1447], ["C", "1a", 0, 0, 0.25], ["C", "1a", 0, 0, 0.3553], ["C", "1a", 0, 0, 0.5659], ["C", "1a", 0, 0, 0.7238], ["C", "1a", 0, 0, 0.9342], ["C", "1b", "1/3", "2/3", 0.0922], ["C", "1b", "1/3", "2/3", 0.3028], ["C", "1b", "1/3", "2/3", 0.4607], ["C", "1b", "1/3", "2/3", 0.671], ["C", "1b", "1/3", "2/3", 0.7763], ["C", "1b", "1/3", "2/3", 0.8816], ["C", "1c", "2/3", "1/3", 0.1975], ["C", "1c", "2/3", "1/3", 0.4079], ["C", "1c", "2/3", "1/3", 0.5132], ["C", "1c", "2/3", "1/3", 0.6185], ["C", "1c", "2/3", "1/3", 0.8291], ["C", "1c", "2/3", "1/3", 0.987]], "relaxed_in": "r²SCAN", "starting_structure": "a measured one from the Crystallography Open Database"}, "values": {"static_permittivity": 9.95, "electronic_permittivity": 6.62, "ionic_permittivity": 3.33, "refractive_index": 2.57, "principal_refractive_indices": [2.557, 2.557, 2.601], "birefringence": 0.044, "reflectance_below_the_gap": 0.194, "electronic_polarisability_Å3_per_formula_unit": 3.22, "static_permittivity_tensor": [[9.77, 0, 0], [0, 9.77, 0], [0, 0, 10.3]], "electronic_permittivity_tensor": [[6.54, 0, 0], [0, 6.54, 0], [0, 0, 6.77]], "born_charges_e": [{"site": "Si1", "mean": 2.77, "tensor": [[2.7, 0, 0], [0, 2.7, 0], [0, 0, 2.91]]}, {"site": "Si2", "mean": 2.78, "tensor": [[2.7, 0, 0], [0, 2.7, 0], [0, 0, 2.92]]}, {"site": "Si3", "mean": 2.78, "tensor": [[2.7, 0, 0], [0, 2.7, 0], [0, 0, 2.92]]}, {"site": "Si4", "mean": 2.77, "tensor": [[2.7, 0, 0], [0, 2.7, 0], [0, 0, 2.91]]}, {"site": "Si5", "mean": 2.68, "tensor": [[2.7, 0, 0], [0, 2.7, 0], [0, 0, 2.63]]}, {"site": "Si6", "mean": 2.67, "tensor": [[2.69, 0, 0], [0, 2.69, 0], [0, 0, 2.64]]}, {"site": "Si7", "mean": 2.75, "tensor": [[2.72, 0, 0], [0, 2.72, 0], [0, 0, 2.8]]}, {"site": "Si8", "mean": 2.68, "tensor": [[2.7, 0, 0], [0, 2.7, 0], [0, 0, 2.64]]}, {"site": "Si9", "mean": 2.68, "tensor": [[2.7, 0, 0], [0, 2.7, 0], [0, 0, 2.64]]}, {"site": "Si10", "mean": 2.67, "tensor": [[2.69, 0, 0], [0, 2.69, 0], [0, 0, 2.64]]}, {"site": "Si11", "mean": 2.75, "tensor": [[2.72, 0, 0], [0, 2.72, 0], [0, 0, 2.8]]}, {"site": "Si12", "mean": 2.77, "tensor": [[2.7, 0, 0], [0, 2.7, 0], [0, 0, 2.91]]}, {"site": "Si13", "mean": 2.77, "tensor": [[2.7, 0, 0], [0, 2.7, 0], [0, 0, 2.91]]}, {"site": "Si14", "mean": 2.68, "tensor": [[2.7, 0, 0], [0, 2.7, 0], [0, 0, 2.64]]}, {"site": "Si15", "mean": 2.75, "tensor": [[2.72, 0, 0], [0, 2.72, 0], [0, 0, 2.81]]}, {"site": "Si16", "mean": 2.77, "tensor": [[2.7, 0, 0], [0, 2.7, 0], [0, 0, 2.91]]}, {"site": "Si17", "mean": 2.77, "tensor": [[2.7, 0, 0], [0, 2.7, 0], [0, 0, 2.91]]}, {"site": "Si18", "mean": 2.68, "tensor": [[2.7, 0, 0], [0, 2.7, 0], [0, 0, 2.63]]}, {"site": "Si19", "mean": 2.67, "tensor": [[2.69, 0, 0], [0, 2.69, 0], [0, 0, 2.64]]}, {"site": "C1", "mean": -2.72, "tensor": [[-2.68, 0, 0], [0, -2.68, 0], [0, 0, -2.81]]}, {"site": "C2", "mean": -2.73, "tensor": [[-2.68, 0, 0], [0, -2.68, 0], [0, 0, -2.81]]}, {"site": "C3", "mean": -2.72, "tensor": [[-2.68, 0, 0], [0, -2.68, 0], [0, 0, -2.81]]}, {"site": "C4", "mean": -2.73, "tensor": [[-2.71, 0, 0], [0, -2.71, 0], [0, 0, -2.78]]}, {"site": "C5", "mean": -2.73, "tensor": [[-2.72, 0, 0], [0, -2.72, 0], [0, 0, -2.74]]}, {"site": "C6", "mean": -2.73, "tensor": [[-2.72, 0, 0], [0, -2.72, 0], [0, 0, -2.74]]}, {"site": "C7", "mean": -2.74, "tensor": [[-2.69, 0, 0], [0, -2.69, 0], [0, 0, -2.83]]}, {"site": "C8", "mean": -2.73, "tensor": [[-2.72, 0, 0], [0, -2.72, 0], [0, 0, -2.75]]}, {"site": "C9", "mean": -2.73, "tensor": [[-2.72, 0, 0], [0, -2.72, 0], [0, 0, -2.74]]}, {"site": "C10", "mean": -2.73, "tensor": [[-2.72, 0, 0], [0, -2.72, 0], [0, 0, -2.74]]}, {"site": "C11", "mean": -2.74, "tensor": [[-2.69, 0, 0], [0, -2.69, 0], [0, 0, -2.83]]}, {"site": "C12", "mean": -2.72, "tensor": [[-2.68, 0, 0], [0, -2.68, 0], [0, 0, -2.81]]}, {"site": "C13", "mean": -2.73, "tensor": [[-2.71, 0, 0], [0, -2.71, 0], [0, 0, -2.78]]}, {"site": "C14", "mean": -2.73, "tensor": [[-2.72, 0, 0], [0, -2.72, 0], [0, 0, -2.75]]}, {"site": "C15", "mean": -2.74, "tensor": [[-2.69, 0, 0], [0, -2.69, 0], [0, 0, -2.83]]}, {"site": "C16", "mean": -2.72, "tensor": [[-2.68, 0, 0], [0, -2.68, 0], [0, 0, -2.81]]}, {"site": "C17", "mean": -2.73, "tensor": [[-2.71, 0, 0], [0, -2.71, 0], [0, 0, -2.78]]}, {"site": "C18", "mean": -2.73, "tensor": [[-2.72, 0, 0], [0, -2.72, 0], [0, 0, -2.74]]}, {"site": "C19", "mean": -2.73, "tensor": [[-2.72, 0, 0], [0, -2.72, 0], [0, 0, -2.74]]}], "infrared_active_frequencies_cm-1": [51, 51, 93, 93, 98, 99, 142, 142, 178, 182, 184, 184, 210, 211, 234, 236, 253, 253, 265, 265, 271, 271, 271, 271, 351, 354, 425, 427, 491, 494, 547, 547, 588, 589, 612, 612, 769, 769, 770, 771, 773, 773, 775, 777, 784, 785, 787, 788, 789, 793, 793, 797, 797, 799, 800, 800, 846, 847, 859, 859, 878, 878, 899, 901, 920, 922, 936, 941, 953, 954, 963, 965, 970, 970], "permittivity_that_each_adds": [0.0, 0.0, 0.0, 0.0, 0.0, 0.0, 0.0, 0.0, 0.0, 0.0, 0.0, 0.0, 0.0, 0.0, 0.0, 0.0, 0.0, 0.0, 0.0, 0.0, 0.0, 0.0, 0.0, 0.0, 0.0, 0.0, 0.0, 0.0, 0.0, 0.0, 0.0, 0.0, 0.0, 0.0, 0.0, 0.0, 0.0, 0.0, 0.0, 0.0, 0.0, 0.0, 0.0, 0.0, 0.0, 0.0, 0.0, 1.17, 0.0, 0.0, 0.0, 0.0, 0.01, 0.04, 0.0, 2.09, 0.0, 0.0, 0.0, 0.0, 0.0, 0.0, 0.0, 0.0, 0.0, 0.0, 0.0, 0.0, 0.0, 0.0, 0.0, 0.0, 0.0, 0.0], "other_optical_frequencies_cm-1": [], "highest_polar_longitudinal_frequency_cm-1": 978}, "measured": ["Measured on SiC (phase not stated): electronic permittivity 6.7 (approximate).", "Measured on SiC (3C, F-43m): electronic permittivity 6.52.", "Measured on SiC (3C (zinc blende), F-43m): highest zone-centre phonon 797.5 cm⁻¹ (292 K, FTIR reflectance).", "Measured on SiC (3-layer polytype, F-43m): highest zone-centre phonon 795 cm⁻¹ (Raman).", "Measured on SiC (wurtzite, P63mc): refractive index 2.654.", "Measured on SiC (phase not stated): refractive index 2.6 (at 1060 nm, 298 K).", "Measured on SiC (hexagonal, P63mc): refractive index 2.68 (single crystal, at 495.9 nm, 298 K).", "Measured on SiC (α (4H or 6H)): size of the birefringence 0.043 (single crystal, at 589 nm).", "Measured on SiC (phase not stated): size of the birefringence 0.043 (visible).", "Measured on SiC (phase not stated): size of the birefringence 0.043 (single crystal, at 589 nm).", "Measured on SiC (phase not stated): static permittivity 9.75.", "Measured on SiC (6H, P63mc): static permittivity 9.66 (300 K).", "Measured on SiC (phase not stated): static permittivity 9.6 (table mostly at 300 K).", "Measured on SiC (cubic, F-43m): zone-centre LO phonon 972 cm⁻¹.", "Measured on SiC (3C, F-43m): zone-centre LO phonon 972 cm⁻¹ (bulk value).", "Measured on SiC (3C, F-43m): zone-centre LO phonon 972.7 cm⁻¹ (zero-pressure intercept of fit to pressure data, Raman scattering)."], "ground_state": {"method": "r²SCAN", "program": "dft", "energy_above_hull_meV_per_atom": 0, "magnetic_order": "none"}, "notes_on_the_results": {"notes": ["The k-mesh may be coarse for the vibrations. It wasn't refined further, since a small error in their forces would change the static permittivity by under 4%.", "Of the 3.33 that the ions add to the mean permittivity, 2.09 comes from the vibration at 800 cm⁻¹ (kinetic energy 70% C and 30% Si) and 1.17 from that at 788 cm⁻¹ (70% C and 30% Si). The polar vibrations' mean frequency, weighted by what each adds and taken over inverse squares, is 796 cm⁻¹.", "The lowest optical vibration's kinetic energy is 70% Si and 30% C, and the highest one's 70% C and 30% Si."]}, "run_times": {"this_property": ["r²SCAN DFPT Γ-point phonons, permittivity and Born charges with their ground state (38 atoms, 64 k-points, further k-points of its own for the field's response): 2.7 min on 16 vCPUs (AMD EPYC)."]}}